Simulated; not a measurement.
{"formula": "KPaP2", "space_group": "R-3m", "property": "electric field gradients and quadrupole couplings", "method": {"name": "r²SCAN+rVV10", "program": "dft", "known_error": "In our tests on 74 crystals, 83 quadrupole couplings of various elements lay typically 10% from the measured ones, and within 25% four times in five, though small ones can be far off."}, "notes": ["The gradients are for atoms at rest. Vzz is the tensor's principal value of largest size. A coupling is the size of eQVzz/h, for the isotope's tabulated quadrupole moment Q (Stone, IAEA, INDC(NDS)-0833, 2021). The gradients are calculated with harder PAW data than usual, which can change the gradients at elements other than Pa by about a tenth.", "Spin–orbit coupling is left out, which can move the gradients at and beside Pa. In our tests it moved some heavy elements' by next to nothing, and Bi's in Bi₂Se₃ by over half.", "The remaining notes are on the crystal's structure and ground state.", "Few compounds of Pa have been made, so a missing competing phase is likelier than usual.", "The gap in r²SCAN+rVV10 is typically 20 to 30% too narrow, by our tests."], "structure": {"cell": {"a": 4.153, "c": 22.04}, "sites": [["K", "3a", 0, 0, 0], ["Pa", "3b", 0, 0, 0.5], ["P", "6c", 0, 0, 0.2289]], "relaxed_in": "r²SCAN+rVV10", "starting_structure": "a calculated one from the Alexandria database"}, "values": {"sites": {"K": {"Vzz_1e21_V_per_m2": -2.02, "asymmetry": 0.0, "isotope": "39K", "quadrupole_coupling_size_MHz": 2.94, "highest_NQR_line_MHz": 1.47}, "Pa": {"Vzz_1e21_V_per_m2": 28.2, "asymmetry": 0.0, "Vzz_axis": "along c"}, "P": {"Vzz_1e21_V_per_m2": 2.16, "asymmetry": 0.0}}}, "ground_state": {"method": "r²SCAN+rVV10", "program": "dft", "energy_above_hull_meV_per_atom": 0, "magnetic_order": "none"}, "run_times": {"this_property": ["r²SCAN+rVV10 single point with electric field gradients (4 atoms, 392 k-points, 800 eV cutoff): 91 s on 4 vCPUs (Intel Xeon)."]}}